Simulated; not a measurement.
{"formula": "ErNiGe2", "space_group": "Immm", "property": "orbital make-up of the electronic states", "method": {"name": "r²SCAN, with Löwdin's projections of the states", "program": "our DFT code", "known_error": "In our tests on 61 crystals, our DFT code and VASP agreed within 0.05 eV on a centre and 1 point on a share nine times in ten, but another choice of orbitals often changes a share by 10 to 60% of itself, and typically moves a centre by 0.1 eV, or by 0.3 for an early metal's d and 0.7 for a metal's p."}, "notes": ["Our DFT code projects the states on free atoms' orbitals, made orthogonal by Löwdin's method, and our own script averages over energy, so counts and shares are approximate.", "A shell's centre is the mean energy of the middle 80% of its filled states, over all its element's atoms, and its marks are the means around their 10% and 90% points. Its count includes its share of the bonds, so a formally empty shell has one too.", "Energies are from the Fermi level, and states are counted down to −12 eV, or −17 for Er 5d, Ge 4s and Ge 4p. A shell may have gaps between its marks, so its centre is a mean and needn't be a level. Weight in a distant band can pull a mark far out, and the centre too.", "Densities of states are of both spins, and are converged to about 5%, except beside narrow peaks and in dips. Those at the Fermi level are averaged over about 0.1 eV, so beside a steep edge they take in its tail.", "The rest of the states lies in shells that aren't named, such as most elements' outer s, or in no orbital, as between the atoms. Most metals' empty p shells aren't projected on, so their neighbours' counts and shares take in part of that weight.", "The d shell of Er is wide enough to take in part of the neighbours' states, so its weight in the filled states and at the Fermi level can be too high.", "The remaining notes are on the crystal's structure and ground state.", "Er is calculated as trivalent, with its 4f electrons held in the core, so their moment and levels are left out. Its PAW file is pslibrary's, regenerated with an added f projector that was set by agreement with VASP."], "structure": {"cell": {"a": 4.114, "b": 8.416, "c": 15.811}, "sites": [["Er", "4g", 0, 0.2408, 0], ["Er", "4i", 0, 0, 0.2038], ["Ni", "8l", 0, 0.2498, 0.3521], ["Ge", "4i", 0, 0, 0.421], ["Ge", "4j", 0.5, 0, 0.0769], ["Ge", "8l", 0, 0.3421, 0.1968]], "relaxed_in": "r²SCAN", "starting_structure": "a measured one from the Crystallography Open Database"}, "values": {"filled_shells": {"Er 5d": {"electrons_per_atom": 2.3, "centre_eV": -3.19, "lower_mark_eV": -9.1, "upper_mark_eV": -0.6}, "Ni 3d": {"electrons_per_atom": 8.9, "centre_eV": -2.47, "lower_mark_eV": -3.8, "upper_mark_eV": -1.3}, "Ge 4s": {"electrons_per_atom": 1.4, "centre_eV": -9.08, "lower_mark_eV": -11.4, "upper_mark_eV": -4.1}, "Ge 4p": {"electrons_per_atom": 2.9, "centre_eV": -3.55, "lower_mark_eV": -7.5, "upper_mark_eV": -1.1}}, "states_at_the_fermi_level_per_eV_per_atom": 0.35, "mean_states_per_eV_per_atom_in_ranges_from_the_fermi_level": {"−1.5 to 0 eV": 0.48, "−0.3 to 0 eV": 0.31, "0 to 0.3 eV": 0.32, "0 to 1.5 eV": 0.33}, "shares_at_the_fermi_level_percent": {"Er 5d": 32, "Ge 4p": 32, "Ni 3d": 26, "Ge 4s": 5, "the rest": 6}, "states_at_the_fermi_level_per_eV_per_atom_of_its_element": {"Er 5d": 0.45, "Ni 3d": 0.36, "Ge 4s": 0.034, "Ge 4p": 0.22}}, "ground_state": {"method": "r²SCAN", "program": "our DFT code", "energy_above_hull_meV_per_atom": 0, "magnetic_order_without_4f_moments": "none"}, "notes_on_the_results": {"notes": ["Within 1.5 eV of the Fermi level the density of states, per eV and atom and averaged over about 0.1 eV, is highest (0.88) at −1.25 eV. Within 1.5 eV of the Fermi level it is lowest (0.25) at +0.60 eV."]}, "run_times": {"this_property": ["Our DFT code, r²SCAN single point with density of states (16 atoms, 9×9×9 k-mesh, 17×17×17 k-mesh for the density of states): 2.5 min on 16 vCPUs (AMD EPYC)."]}}